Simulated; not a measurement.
{"series": "OH on the dangling bonds in a stack of GeO₂ on Ge(001)", "what_changes": "the site", "about": "These values are gathered from the members' own records, and the series may have further members that aren't given here. A pair of members is compared in the methods that have both. The methods disagree on it if two put it in opposite orders, each by more than any stated margin, and it's otherwise too close to tell if one is within that margin. Signs are counted likewise. A percentage is null where the mean size is within the margin. Agreement between methods doesn't show that they're right.", "quantities": [{"quantity": "the binding energy against the free atoms or radicals, in eV, with the Fermi level at mid-gap in Ge", "methods_and_checks": ["Plane-wave PAW DFT, with waves that fade out about a cutoff of 510 eV and end at 561, the one k-point (¼, ¼, ¼) and 0.01 eV of Gaussian smearing. The meta-GGA r²SCAN and the screened hybrid HSE06 each relaxed all the atoms, at a fixed lattice. The learned potential PET-MAD proposed the forms. Each defect is in its lowest held charge, and a group such as OH is whole unless a note says otherwise. A layer's band edges are calculated apart, in the same functional on a k-mesh, and lined up by the potential at its inner atoms. They are the bulk material's, and lack a thin layer's confinement, though a monolayer's are those of the lone sheet. A crystal's have r²SCAN's shift from spin–orbit coupling, which nothing else has, and a glass's lie in the tails of its bands. Against 10 measured activation energies of H₂'s reaction with dangling bonds and of the H's loss, with zero-point terms, HSE06 was 0.35 eV off on average (16% of their size). That missed our marks, but beat predicting no change between like cases. The others' mean misses were: HISS 0.36 eV (17%), r²SCAN 0.39 eV (18%). At the Si and Ge of a channel, its barriers counted from H₂ in the gas were on average 0.33 eV too low (21%), and its energies to free an H atom 0.48 eV too high (18%). Some of the measured barriers count from H₂ dissolved in the oxide, which could move that first error by 0.1 eV (6%) either way. Those are all in Si, SiGe, SiC or SiO₂, and no other material's, passivant's or step's energy was checked. r²SCAN's anharmonic X–H stretches were on average 2.6% from 12 measured ones, some of them on free surfaces. That failed our check, as it did no better between like cases than predicting no change. Against 10 measured levels of dangling bonds at Si and SiC under SiO₂, HSE06 was 0.58 eV off on average (28% of the gap). That failed our check, as it did no better between like cases than predicting no change. On Si its +1/0 levels were on average 0.31 eV too low (28%), and its 0/−1 levels 0.13 eV too high (12%). On SiC those of a C adatom over a second-layer C, which may not be the measured centre, were 2.01 eV too high (62%). Against 46 measured levels of main-group defects in bulk crystals, placed in the middle of such stacks' channels, HSE06 gave a value for 43, and was 0.13 eV off on average (7% of the gap). That missed our marks, but beat predicting no change between like cases. Against 24 measured levels of transition metals placed likewise, HSE06 was 0.18 eV off on average (13% of the gap). That passed our check. Against 9 measured levels in insulators, which are less surely assigned, HSE06 gave a value for 7, and was 0.54 eV off on average (8% of the insulator's calculated gap), mostly too low. That missed our marks, but beat predicting no change between like cases. Against 36 measured valence offsets at insulators, HSE06 was 0.73 eV off on average (36% of their size), mostly too low. That missed our marks, but beat predicting no change between like cases. HSE06's isotropic hyperfine couplings were a median of 22% from 9 measured ones. That missed our marks, but beat predicting no change between like cases. For GeO₂ on Ge(001), the HSE06 barrier for holes from Ge into amorphous GeO₂, as a mean over its interfaces, is 0.64 eV (16%) under the median of 3 laboratories' measurements, which span 0.9 eV. "], "members": [{"member": "a dangling bond on Ge, backed by three Ge, at H101, 1.5 Å into the Ge from interface 2, Ge(001) under GeO₂", "note": "At mid-gap HSE06 has the charge −1 when bare, and 0 with the passivant. The stack was built round an H atom at this site, so a larger passivant may have less room than one that was there as the insulator grew.", "HSE06": 3.33, "HISS": 3.53, "r²SCAN": 3.45}, {"member": "a dangling bond on Ge, backed by three Ge, at H102, 1.4 Å into the Ge from interface 2, Ge(001) under GeO₂", "note": "At mid-gap HSE06 has the charge −1 when bare, and 0 with the passivant. The stack was built round an H atom at this site, so a larger passivant may have less room than one that was there as the insulator grew. In HSE06 the passivant isn't only a cap, as it also bonds to other atoms: in charge 0, Ge123. Such a charge's energies aren't those of one bond.", "HSE06": 2.97, "HISS": 3.14, "r²SCAN": 3.14}, {"member": "a dangling bond on Ge, backed by three Ge, at H98, 0.8 Å into the Ge from interface 1, Ge(001) under GeO₂", "note": "At mid-gap HSE06 has the charge −1 when bare, and 0 with the passivant. The stack was built round an H atom at this site, so a larger passivant may have less room than one that was there as the insulator grew.", "HSE06": 3.16, "HISS": 3.39, "r²SCAN": 3.26}, {"member": "a dangling bond on Ge, backed by three O, at H104, 3.6 Å into the amorphous GeO₂ from interface 2, Ge(001) under GeO₂", "note": "The stack was built round an H atom at this site, so a larger passivant may have less room than one that was there as the insulator grew. Bare: In r²SCAN charge 0 lies 0.48 eV lower, by its relaxation alone, once the defect has moved to a site nearby, which isn't counted here.", "HSE06": 4.29, "HISS": 4.47, "r²SCAN": 4.33}, {"member": "a dangling bond on Ge, backed by two Ge and one O, at H99, 0.8 Å into the Ge from interface 1, Ge(001) under GeO₂", "note": "At mid-gap HSE06 has the charge −1 when bare, and 0 with the passivant. The stack was built round an H atom at this site, so a larger passivant may have less room than one that was there as the insulator grew. In HSE06 the passivant isn't only a cap, as it also bonds to other atoms: in charge 0, Ge126. Such a charge's energies aren't those of one bond.", "HSE06": 3.62, "HISS": 3.79, "r²SCAN": 3.79}], "agreement": {"margin": 0.05, "all methods": {"on_each_member's_sign": {"agree": 5, "disagree": 0}, "on_each_pair's_order": {"agree": 10, "disagree": 0}}, "HISS against HSE06": {"on_each_member's_sign": {"agree": 5, "disagree": 0}, "on_each_pair's_order": {"agree": 10, "disagree": 0}, "mean_difference": 0.19, "mean_absolute_difference_as_percent_of_the_mean_size": 5.5, "mean_absolute_difference_in_changes_between_members_as_percent_of_their_mean_size": 4.8}, "r²SCAN against HSE06": {"on_each_member's_sign": {"agree": 5, "disagree": 0}, "on_each_pair's_order": {"agree": 10, "disagree": 0}, "mean_difference": 0.12, "mean_absolute_difference_as_percent_of_the_mean_size": 3.5, "mean_absolute_difference_in_changes_between_members_as_percent_of_their_mean_size": 10.6}}}, {"quantity": "the energy that passivation takes up, in eV, with atoms exchanged with their elements and the Fermi level at mid-gap in Ge", "methods_and_checks": ["Plane-wave PAW DFT, with waves that fade out about a cutoff of 510 eV and end at 561, the one k-point (¼, ¼, ¼) and 0.01 eV of Gaussian smearing. The meta-GGA r²SCAN and the screened hybrid HSE06 each relaxed all the atoms, at a fixed lattice. The learned potential PET-MAD proposed the forms. Each defect is in its lowest held charge, and a group such as OH is whole unless a note says otherwise. A layer's band edges are calculated apart, in the same functional on a k-mesh, and lined up by the potential at its inner atoms. They are the bulk material's, and lack a thin layer's confinement, though a monolayer's are those of the lone sheet. A crystal's have r²SCAN's shift from spin–orbit coupling, which nothing else has, and a glass's lie in the tails of its bands. Against 10 measured activation energies of H₂'s reaction with dangling bonds and of the H's loss, with zero-point terms, HSE06 was 0.35 eV off on average (16% of their size). That missed our marks, but beat predicting no change between like cases. The others' mean misses were: HISS 0.36 eV (17%), r²SCAN 0.39 eV (18%). At the Si and Ge of a channel, its barriers counted from H₂ in the gas were on average 0.33 eV too low (21%), and its energies to free an H atom 0.48 eV too high (18%). Some of the measured barriers count from H₂ dissolved in the oxide, which could move that first error by 0.1 eV (6%) either way. Those are all in Si, SiGe, SiC or SiO₂, and no other material's, passivant's or step's energy was checked. r²SCAN's anharmonic X–H stretches were on average 2.6% from 12 measured ones, some of them on free surfaces. That failed our check, as it did no better between like cases than predicting no change. Against 10 measured levels of dangling bonds at Si and SiC under SiO₂, HSE06 was 0.58 eV off on average (28% of the gap). That failed our check, as it did no better between like cases than predicting no change. On Si its +1/0 levels were on average 0.31 eV too low (28%), and its 0/−1 levels 0.13 eV too high (12%). On SiC those of a C adatom over a second-layer C, which may not be the measured centre, were 2.01 eV too high (62%). Against 46 measured levels of main-group defects in bulk crystals, placed in the middle of such stacks' channels, HSE06 gave a value for 43, and was 0.13 eV off on average (7% of the gap). That missed our marks, but beat predicting no change between like cases. Against 24 measured levels of transition metals placed likewise, HSE06 was 0.18 eV off on average (13% of the gap). That passed our check. Against 9 measured levels in insulators, which are less surely assigned, HSE06 gave a value for 7, and was 0.54 eV off on average (8% of the insulator's calculated gap), mostly too low. That missed our marks, but beat predicting no change between like cases. Against 36 measured valence offsets at insulators, HSE06 was 0.73 eV off on average (36% of their size), mostly too low. That missed our marks, but beat predicting no change between like cases. HSE06's isotropic hyperfine couplings were a median of 22% from 9 measured ones. That missed our marks, but beat predicting no change between like cases. For GeO₂ on Ge(001), the HSE06 barrier for holes from Ge into amorphous GeO₂, as a mean over its interfaces, is 0.64 eV (16%) under the median of 3 laboratories' measurements, which span 0.9 eV. "], "members": [{"member": "a dangling bond on Ge, backed by three Ge, at H101, 1.5 Å into the Ge from interface 2, Ge(001) under GeO₂", "note": "At mid-gap HSE06 has the charge −1 when bare, and 0 with the passivant. The stack was built round an H atom at this site, so a larger passivant may have less room than one that was there as the insulator grew.", "HSE06": -2.94, "HISS": -3.3, "r²SCAN": -3.0}, {"member": "a dangling bond on Ge, backed by three Ge, at H102, 1.4 Å into the Ge from interface 2, Ge(001) under GeO₂", "note": "At mid-gap HSE06 has the charge −1 when bare, and 0 with the passivant. The stack was built round an H atom at this site, so a larger passivant may have less room than one that was there as the insulator grew. In HSE06 the passivant isn't only a cap, as it also bonds to other atoms: in charge 0, Ge123. Such a charge's energies aren't those of one bond.", "HSE06": -2.58, "HISS": -2.91, "r²SCAN": -2.69}, {"member": "a dangling bond on Ge, backed by three Ge, at H98, 0.8 Å into the Ge from interface 1, Ge(001) under GeO₂", "note": "At mid-gap HSE06 has the charge −1 when bare, and 0 with the passivant. The stack was built round an H atom at this site, so a larger passivant may have less room than one that was there as the insulator grew.", "HSE06": -2.77, "HISS": -3.16, "r²SCAN": -2.81}, {"member": "a dangling bond on Ge, backed by three O, at H104, 3.6 Å into the amorphous GeO₂ from interface 2, Ge(001) under GeO₂", "note": "The stack was built round an H atom at this site, so a larger passivant may have less room than one that was there as the insulator grew. Bare: In r²SCAN charge 0 lies 0.48 eV lower, by its relaxation alone, once the defect has moved to a site nearby, which isn't counted here.", "HSE06": -3.9, "HISS": -4.24, "r²SCAN": -3.88}, {"member": "a dangling bond on Ge, backed by two Ge and one O, at H99, 0.8 Å into the Ge from interface 1, Ge(001) under GeO₂", "note": "At mid-gap HSE06 has the charge −1 when bare, and 0 with the passivant. The stack was built round an H atom at this site, so a larger passivant may have less room than one that was there as the insulator grew. In HSE06 the passivant isn't only a cap, as it also bonds to other atoms: in charge 0, Ge126. Such a charge's energies aren't those of one bond.", "HSE06": -3.23, "HISS": -3.56, "r²SCAN": -3.34}], "agreement": {"margin": 0.05, "all methods": {"on_each_member's_sign": {"agree": 5, "disagree": 0}, "on_each_pair's_order": {"agree": 10, "disagree": 0}}, "HISS against HSE06": {"on_each_member's_sign": {"agree": 5, "disagree": 0}, "on_each_pair's_order": {"agree": 10, "disagree": 0}, "mean_difference": -0.35, "mean_absolute_difference_as_percent_of_the_mean_size": 11.3, "mean_absolute_difference_in_changes_between_members_as_percent_of_their_mean_size": 4.8}, "r²SCAN against HSE06": {"on_each_member's_sign": {"agree": 5, "disagree": 0}, "on_each_pair's_order": {"agree": 10, "disagree": 0}, "mean_difference": -0.06, "mean_absolute_difference_as_percent_of_the_mean_size": 2.2, "mean_absolute_difference_in_changes_between_members_as_percent_of_their_mean_size": 10.6}}}]}